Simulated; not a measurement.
{"formula": "SrZnC", "space_group": "C2/m", "property": "relaxed structure and formation energy", "method": {"name": "r²SCAN", "program": "dft", "known_error": "On alloys and other crystals with few anions or none in our tests, it missed measured formation enthalpies by 0.05 eV per atom and volumes by 1.5% on average. Its competing phases and elements may have used any of our builds. Put on one zero, their energies agreed within 0.13 meV per atom in nine of ten, but about one magnetic run in fifty ended in another state."}, "notes": ["The hull is built from a list of measured and predicted phases of these elements, in the same method. Most of those were relaxed by a learned potential and then loosely by DFT, which in a few left the potential's cell as it was.", "The states at the Fermi level are averaged over about 0.1 eV.", "Our list of phases has no other structure of this formula, so none was compared."], "values": {"formation_energy_eV_per_atom": -0.153, "energy_above_hull_meV_per_atom": 55, "cohesive_energy_eV_per_atom": 3.78, "band_gap_eV": 0.0, "states_at_fermi_level_per_eV_per_atom": 0.4, "unenhanced_sommerfeld_coefficient_mJ_per_K2_per_mol_of_atoms": 0.95, "density_g_per_cm3": 4.11, "volume_Å3_per_atom": 22.22, "magnetic_order": "none", "dimensions_of_bonding": 3, "is_polar": false, "nearest_neighbours_Å": {"C–C": 1.26, "Zn–Zn": 2.45, "Sr–C": 2.71}, "neighbours": {"Sr": "5 C (1 at 2.71, 2 at 2.92 and 2 at 2.99 Å) and 6 Zn at 3.43 to 3.58 Å", "Zn": "3 Zn (2 at 2.45 and 1 at 2.49 Å) and 6 Sr at 3.43 to 3.58 Å", "C": "1 C at 1.26 Å and 5 Sr (1 at 2.71, 2 at 2.92 and 2 at 2.99 Å)"}, "lowest_mixture_of_other_formulas": [{"formula": "Sr2C3", "space_group": "C2/m", "share_of_atoms": 0.556, "formation_energy_eV_per_atom": -0.172, "structure_is_from": "our own calculations"}, {"formula": "SrZn5", "space_group": "Pnma", "share_of_atoms": 0.222, "formation_energy_eV_per_atom": -0.26, "structure_is_from": "the Materials Project"}, {"formula": "SrZn2", "space_group": "Imma", "share_of_atoms": 0.222, "formation_energy_eV_per_atom": -0.246, "structure_is_from": "the Materials Project"}], "energy_above_that_mixture_meV_per_atom": 55}, "structure": {"cell": {"a": 7.617, "b": 4.131, "c": 8.678, "beta": 102.49}, "sites": [["Sr", "4i", 0.0767, 0, 0.2918], ["Zn", "4i", 0.3364, 0, 0.9981], ["C", "4i", 0.4209, 0, 0.4589]], "relaxed_in": "r²SCAN", "before_relaxation": {"source": "a calculated one from the Alexandria database", "space_group": "P-1", "cell": {"a": 4.207, "b": 4.321, "c": 8.822, "alpha": 87.67, "beta": 76.5, "gamma": 62.83}, "sites": [["Sr", "2i", 0.1623, 0.4579, 0.2119], ["Zn", "2i", 0.3324, 0.8278, 0.498], ["C", "2i", 0.1072, 0.866, 0.9534]]}}, "notes_on_the_results": {"notes": ["DFT reaches this structure both by itself and after a learned potential has taken the relaxation's first steps. No distortion of lower symmetry was looked for, except any that an order of spins or orbitals brings, so the crystal may be unstable against one.", "The crystal's relaxation began in space group P-1 with 6 atoms in the primitive cell, and ended within 0.03 Å of the higher symmetry of space group C2/m.", "Through its 5 C, Sr shares a face with 1 Sr, edges with 6 Sr, and corners with 4 Sr (Sr–C–Sr 101°). That count leaves out Zn.", "The formation energy is relative to fcc Sr (ferromagnetic in r²SCAN, unlike the real metal; the moments lower that metal by about 8 meV per Sr atom), hcp Zn and graphite.", "No lower state came from starting with parallel spins."]}, "run_times": {"relaxation_and_ground_state": ["The learned potential PET-MAD, first guess at the structure, which DFT may not use (6 atoms): 10 s on 4 vCPUs (AMD EPYC).", "r²SCAN single point, 3 runs (6 atoms): from 13 s (256 k-points, light settings) to 20 s (80 k-points, spin-polarised) on 4 vCPUs, summing to 49 s.", "r²SCAN single point, 2 runs (6 atoms, 256 k-points, spin-polarised, light settings): 6 to 8 s each on 16 vCPUs (AMD EPYC).", "r²SCAN relaxation, 5 runs (6 atoms): from 6 s (140 k-points, 4 steps) to 27 s (660 k-points, 8 steps) on 16 vCPUs (AMD EPYC), summing to 74 s.", "r²SCAN single point with band energies (6 atoms, 360 k-points, bands at 889 k-points): 11 s on 16 vCPUs (AMD EPYC).", "Together these used 30 vCPU-minutes."]}}